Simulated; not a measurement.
{"formula": "CeSiO4", "space_group": "I4_1/amd", "property": "point defect", "of": {"defect": "interstitial H"}, "method": {"name": "r²SCAN supercell at one k-point, searched from several starting structures in PBEsol, corrected for its size, and set against HSE06's band edges", "program": "VASP 6.6.1, with our DFT code for the band edges and the permittivity, and pydefect 0.10.1 for the correction"}, "notes": ["Charges from +1 to −1 were calculated, in a supercell of 72 atoms whose images lie 9.9 Å apart. There, at one mean-value k-point, away from Γ, VASP relaxed nine defect structures with PBEsol, and then, with r²SCAN, the best at each charge that the defect held. A relaxation stops, often at its first step in the second functional, once it is predicted to gain under 4 meV more in the first or 8 meV in the second, and that gain is counted. One that runs out of steps may have up to 50 meV left. The size correction (after Kumagai and Oba) uses a static permittivity of 16 to 22 by axis.", "Only its likeliest places were calculated, so a lower one may have been missed. Only the nearest neighbours are listed, so longer bonds may be left out.", "The remaining notes are on the crystal's structure and ground state.", "The gap in r²SCAN is typically 20 to 30% too narrow, by our tests."], "caution": "Some of these results are doubtful; see the notes after them.", "structure": {"origin_choice": 2, "cell": {"a": 6.996, "c": 6.234}, "sites": [["Ce", "4a", 0, 0.75, 0.125], ["Si", "4b", 0, 0.25, 0.375], ["O", "16h", 0, 0.0712, 0.2066]], "relaxed_in": "r²SCAN", "starting_structure": "a measured one from the Crystallography Open Database"}, "values": {"stable_charges": null, "transition_levels": null, "formation_energy_with_fermi_level_at_valence_band_top_eV": null, "formation_energy_with_fermi_level_in_mid_gap_eV": null}, "ground_state": {"method": "r²SCAN", "program": "our DFT code", "energy_above_hull_meV_per_atom": 22, "magnetic_order": "none"}, "notes_on_the_results": {"notes": ["The band edges are HSE06's, by our DFT code, 3.2 eV apart. Aligned by the mean electrostatic potential, HSE06's valence-band top lies 0.69 eV below r²SCAN's, and its conduction-band bottom 0.70 eV above r²SCAN's, whose gap is 1.80 eV with the supercell's settings. Unless it is said below, a deep level stays put while those edges move, so its depth changes by that edge's shift.", "The defect's levels aren't settled, since at a charge of −1 a run didn't finish or didn't settle.", "The study goes on without counting those runs of the defect, so none of the numbers below is settled. That leaves no calculated state at a charge of −1, though one there may be stable. It may lie far lower, so any formation energy below may be far too high, and any charge beyond those that were calculated is a guess. As the Fermi level rises through the gap, the defect's charge goes from +1 to 0. (+1/0) lies 2.48 eV above the valence-band top and 0.70 eV below the conduction-band bottom: its electron traps itself on a single Ce (one with 8 O neighbours). That comes from the closed shell's own orbital, counted from the band edge, which avoids the self-interaction that spreads such a carrier. This level moves with that edge, so HSE06's shift is no part of its depth.", "At a charge of +1, it has 1 O at 1.01 Å. At a charge of 0 the defect has the trapped electron. 97% of its orbital is on one Ce. The Ce's 8 bonds to O, of 2.25 to 2.67 Å, change by between −0.01 and +0.09 Å.", "Formation energy, not settled: −0.58 eV with the Fermi level in mid-gap (−2.17 eV at the valence-band top and 0.32 eV at the conduction-band bottom), under the conditions of growth that favour the defect most, with a chemical potential, counted from the element at 0 K, of −0.71 eV for H, in equilibrium with H₂ gas at 1000 K and 1 bar. Steam and other gaseous compounds are counted only as solids at 0 K, so in a crystal that hydrogen reduces easily the true energy is higher. Where the energy is below zero, the defect would form until it had moved the Fermi level. From H₂ gas at 1000 K and 1 bar, whatever else that would form, H⁺ costs −2.17 eV with the Fermi level at the valence-band top.", "At a charge of 0 the defect can capture a hole from the valence-band top, which frees 2.48 eV. Its luminescence isn't settled, since its levels aren't, so these numbers are only for information. The atoms then move, by 1.2 amu^½ Å in mass-weighted distance, and give 0.52 eV to phonons, so the emission peaks at 1.96 eV. Of that relaxation, 0.25 eV is the correction for the cell's size, mostly for the ions' polarisation beyond it. The motion and its forces are only those within the cell. By the forces that set off that motion, the phonons' mean energy is 78 meV, and so the Huang–Rhys factor is 6.7. That makes the band 0.48 eV wide at half its height in the cold, and 0.50 eV at 300 K. The two states' parabolas cross 1.8 eV up, which is the classical barrier to capture without light. Any error in HSE06's gap passes into these energies.", "At a charge of −1 at least one starting structure didn't settle, or rearranged the whole cell, and is left out. Much of the conduction-band bottom lies on Ce, whose 4f levels r²SCAN misplaces, so the defect's levels are less sure than usual."], "on_the_method": {"known_error": "This sort of defect wasn't checked systematically, but donors' levels deeper than 0.1 eV were 0.4 eV from measured ones on average, and anion vacancies' 0.6 eV; formation energies were 0.5 eV off for Schottky and Frenkel pairs, nearly all in halides, and a like calculation of neutral oxygen vacancies was 0.8 eV off."}}, "run_times": {"this_property": ["Our DFT code, r²SCAN single point (12 atoms, 4×4×4 k-mesh): 7 s on 4 vCPUs (Intel Xeon 6975P-C).", "Our DFT code, HSE06 single point with band energies (12 atoms, 4×4×4 k-mesh, bands at 3 k-points): 31 s on 16 vCPUs (Intel Xeon).", "Our DFT code, r²SCAN single point with band energies (12 atoms, 5×5×5 k-mesh, bands at 4 k-points): 8 s on 4 vCPUs (Intel Xeon).", "Our DFT code, r²SCAN DFPT Γ-point phonons, permittivity and Born charges with their ground state (12 atoms, 5×5×5 k-mesh, 6×6×6 k-mesh for the field's response in a reduced basis, 12×12×12 k-mesh for the sum of the electric susceptibility): 4.5 min on 16 vCPUs (Intel Xeon).", "pydefect, finite-size charge corrections, 16 runs: 1 to 4 s each on 4 vCPUs (AMD EPYC), summing to 38 s.", "Its runs, timed or not, include those on the perfect crystal, and any on an element, but not those behind its hull of competing phases."]}}